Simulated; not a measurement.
{"material": "amorphous SiO₂/largely crystalline HfO₂ with an oxide layer of 50% Ho and 50% Tl", "family": "dipole layers between amorphous silica and largely crystalline hafnia", "design": {"dopant": "Ho", "codopant": "Tl", "share": 50}, "added_cations_1e14_per_cm2": {"Ho": 3.63, "Tl": 3.63}, "method": "Learned potentials made this structure. NEP89 quenched the two films, and PET-MAD relaxed them, and then, with every mass set to 25 u, melted the middle of the stack at 5000 K, held it at 3200 K for 4.5 ps, cooled it to 1400 K in 9 ps and then to 100 K, and relaxed it. r²SCAN in our DFT code at 500 eV (PAW, Γ point, dipole correction) then relaxed it for up to 12 steps, towards 0.12 eV/Å. Atoms tagged 0 stayed where the potentials put them, and those tagged 2 moved as one body. The undoped stacks' and crystalline oxides' values were calculated beforehand in our DFT code, with the same PAW files. A threshold shift is the vacuum step of a blank, which is the same stack with a layer of HfO₂, less this stack's. The learned potential is poor for open 4f shells, so it melted Y in place of Ho, and only the DFT relaxation tells the two apart. There Ho is trivalent, with its 4f electrons held in the core, so their levels are left out of the gap.", "check_against_measurements": "This method missed its check: for six elements, differences between mean shifts were 0.32 V off, where 0.25 was allowed and predicting no change gives 0.44. That supports a large change's direction, and not its size. The other quantities are unchecked. No measured shift was compared for Ho. No measured shift was compared for Tl.", "limits": "There is no silicon channel, gate metal or fixed charge, and the layer was put at the interface by hand. The potentials have no explicit long-range electrostatics. PET-MAD's energies favour large dipoles more than r²SCAN's do, so it probably exaggerates differences between layers. The slab's free faces can set its gap. The melt's height is fixed by an assumed volume for each oxide, which the added thickness mostly repeats.", "note": "This is one small glass. Its step scatters from glass to glass by 0.6 to 1.2 V, depending on the layer, so only the mean of many is a prediction. A state's shares are as our DFT code divides it among the atoms, and another division would give other shares.", "caution": "Some of these results are doubtful; see the notes after them.", "zero_of_the_shifts": "The blank only adds HfO₂ to HfO₂, which should shift nothing, yet its vacuum step lies 0.26 ± 0.05 V from that of the stack with no layer, for an unknown cause. So the zero of these shifts is unsure by about that much, and those from the blank were mostly more negative than the measured ones.", "threshold_shift_of_all_cells_V": {"mean": -0.807, "standard_error": 0.076, "cells": 126, "mean_from_the_stack_with_no_layer": -0.536}, "r2SCAN": {"vacuum_step_hafnia_less_silica_eV": -1.21, "slab_gap_eV": 3.568, "highest_filled_state_shares": {"O": 0.56, "Si": 0.0, "Hf": 0.06, "Ho": 0.0, "Tl": 0.37}, "lowest_empty_state_shares": {"O": 0.37, "Si": 0.01, "Hf": 0.09, "Ho": 0.07, "Tl": 0.45}, "threshold_shift_V": -0.361, "largest_force_left_eV_per_angstrom": 0.044, "dopants": {"Ho": {"effective_coordination_number": 4.75, "oxygen_bond_angstrom": 2.224, "share_of_its_oxygens_on_Si": 0.47, "share_of_its_oxygens_on_Hf": 0.53}, "Tl": {"effective_coordination_number": 5.17, "oxygen_bond_angstrom": 2.729, "share_of_its_oxygens_on_Si": 0.42, "share_of_its_oxygens_on_Hf": 0.88}}, "Si_O_Si_bridges": 39, "oxygens_on_one_Si": 18, "O_O_bonds": 0}, "structure_from_the_learned_potentials": {"cell_angstrom": [10.5, 10.5, 29.0], "elements": "O Si Si O O Si Si O O Si O O O O O O Si Si O O O O O Si O O O O O Si O O Si Si Si O O O O O Si O Si O O Si O Si O O O O O O Si Si Si O Si O Si O O O O O Si Si Si O O O O O O O Hf O O Hf Hf O Hf O Hf O O Hf O O O Hf O O Hf O Hf O O Hf O O O O Hf O O O Hf Hf O O O Hf O Hf O Hf O O O Hf O Hf O Hf O O O Hf O O Hf O O Hf O Hf O O O Hf O O Ho Ho O O Tl O Tl Ho O O Tl O Tl O Ho O", "tags": "0111011010010010000011001111000001011000110100110100011000110100110110001221211212112121121222211112112222122112222121112112211212111221221121221111111111111111", "positions_angstrom": [[3.617, 1.126, 7.319], [1.549, 1.002, 10.644], [6.48, 1.332, 10.735], [7.94, 0.912, 10.09], [2.63, 7.328, 5.493], [8.753, 7.621, 12.452], [1.764, 5.532, 11.785], [6.095, 4.151, 5.73], [7.236, 8.185, 12.509], [1.507, 3.139, 6.115], [9.418, 0.23, 5.946], [1.311, 7.967, 9.652], [2.141, 4.634, 5.876], [0.182, 6.115, 5.938], [6.163, 2.816, 10.102], [10.441, 2.784, 5.783], [6.279, 2.517, 5.92], [1.749, 6.162, 6.269], [7.219, 9.412, 6.798], [8.988, 1.961, 7.869], [3.128, 6.389, 11.974], [5.134, 0.481, 10.266], [2.459, 2.173, 5.219], [8.832, 9.543, 6.899], [0.848, 6.208, 12.989], [4.422, 8.524, 10.857], [7.926, 0.687, 18.503], [8.68, 6.055, 12.991], [9.32, 8.074, 6.503], [2.61, 7.685, 8.588], [4.846, 8.746, 6.26], [6.202, 2.205, 7.519], [6.778, 5.261, 6.72], [10.019, 1.245, 16.392], [9.443, 6.507, 6.874], [0.095, 1.029, 9.928], [6.646, 1.025, 12.311], [1.699, 2.822, 7.71], [9.465, 6.393, 8.506], [7.808, 2.2, 5.468], [10.036, 5.548, 13.768], [5.867, 6.32, 10.718], [3.26, 8.761, 6.036], [0.783, 5.627, 10.473], [5.09, 1.649, 5.203], [9.194, 1.832, 6.245], [2.62, 1.924, 9.858], [4.057, 10.097, 11.08], [9.324, 9.931, 8.398], [9.505, 7.592, 10.966], [3.969, 6.852, 8.902], [2.619, 8.9, 7.514], [6.53, 4.688, 8.22], [2.453, 10.124, 10.682], [3.568, 4.804, 15.444], [3.077, 2.262, 8.346], [6.088, 8.315, 7.166], [6.265, 6.781, 6.675], [10.492, 6.913, 9.804], [1.248, 1.35, 12.197], [3.602, 1.123, 5.688], [2.048, 3.989, 12.119], [8.343, 5.433, 6.376], [1.749, 6.509, 7.876], [0.384, 1.392, 17.778], [9.602, 8.438, 13.613], [5.746, 3.326, 8.597], [9.208, 0.886, 9.082], [5.17, 7.433, 9.859], [5.972, 8.356, 8.798], [3.092, 10.142, 5.186], [4.138, 3.494, 8.446], [6.76, 9.984, 15.644], [0.272, 7.903, 21.791], [0.32, 9.654, 23.746], [1.401, 9.768, 20.068], [1.686, 9.653, 22.271], [8.76, 7.76, 16.852], [6.545, 8.187, 18.026], [6.935, 2.646, 22.289], [0.349, 7.932, 19.565], [5.524, 0.901, 21.801], [5.38, 8.141, 19.684], [3.633, 4.088, 16.931], [9.527, 4.397, 23.381], [8.74, 2.222, 16.422], [8.379, 9.65, 23.811], [0.252, 4.335, 19.7], [1.434, 2.541, 20.109], [8.046, 4.396, 22.002], [7.414, 4.796, 17.694], [6.935, 6.147, 22.289], [3.122, 9.651, 23.805], [8.381, 6.15, 23.811], [1.686, 2.652, 22.268], [6.664, 9.668, 20.257], [7.889, 6.535, 18.378], [9.378, 9.1, 19.098], [2.411, 3.66, 14.924], [6.938, 9.648, 22.284], [1.587, 6.092, 20.013], [3.911, 7.208, 18.647], [5.565, 2.646, 23.761], [5.519, 4.396, 21.803], [1.685, 6.153, 22.27], [2.801, 7.903, 21.987], [1.11, 7.594, 17.678], [8.049, 7.898, 21.997], [9.525, 7.899, 23.381], [5.845, 0.975, 19.626], [6.702, 6.508, 20.036], [5.521, 7.892, 21.802], [8.38, 2.646, 23.814], [9.527, 0.9, 23.38], [5.566, 6.144, 23.762], [10.369, 8.117, 15.532], [0.269, 4.401, 21.789], [2.469, 6.126, 17.89], [1.632, 8.731, 14.91], [10.091, 3.934, 13.621], [0.322, 2.652, 23.746], [1.21, 2.866, 13.486], [6.897, 2.612, 20.159], [4.268, 4.4, 23.383], [5.564, 9.648, 23.752], [1.926, 2.792, 16.842], [1.194, 4.37, 17.891], [2.803, 0.9, 21.985], [9.601, 6.144, 19.362], [4.268, 7.899, 23.383], [2.893, 6.22, 15.881], [9.334, 3.04, 19.328], [2.749, 0.871, 19.449], [2.799, 4.405, 21.987], [0.321, 6.15, 23.747], [7.848, 9.561, 17.238], [0.274, 0.906, 21.789], [4.269, 0.899, 23.381], [4.263, 9.981, 19.359], [4.154, 2.062, 19.957], [8.052, 0.899, 21.994], [7.691, 2.862, 18.095], [3.122, 2.651, 23.798], [3.122, 6.153, 23.802], [2.69, 8.323, 13.112], [9.83, 0.772, 19.712], [4.766, 4.842, 14.412], [5.887, 2.026, 17.812], [3.684, 9.025, 16.498], [0.677, 1.841, 15.346], [5.216, 1.769, 15.642], [6.028, 9.662, 13.607], [9.647, 10.17, 16.128], [4.02, 10.254, 12.688], [9.068, 0.648, 13.013], [4.659, 7.93, 13.857], [4.675, 4.388, 19.547], [10.181, 6.138, 15.243], [5.362, 6.225, 12.799], [2.974, 1.318, 17.518]]}, "structure_after_r2SCAN": {"cell_angstrom": [10.5, 10.5, 29.0], "elements": "O Si Si O O Si Si O O Si O O O O O O Si Si O O O O O Si O O O O O Si O O Si Si Si O O O O O Si O Si O O Si O Si O O O O O O Si Si Si O Si O Si O O O O O Si Si Si O O O O O O O Hf O O Hf Hf O Hf O Hf O O Hf O O O Hf O O Hf O Hf O O Hf O O O O Hf O O O Hf Hf O O O Hf O Hf O Hf O O O Hf O Hf O Hf O O O Hf O O Hf O O Hf O Hf O O O Hf O O Ho Ho O O Tl O Tl Ho O O Tl O Tl O Ho O", "tags": "0111011010010010000011001111000001011000110100110100011000110100110110001221211212112121121222211112112222122112222121112112211212111221221121221111111111111111", "positions_angstrom": [[3.617, 1.126, 7.319], [1.605, 0.916, 10.578], [6.514, 1.321, 10.689], [7.996, 0.936, 10.091], [2.63, 7.328, 5.493], [8.812, 7.586, 12.383], [1.879, 5.513, 11.634], [6.095, 4.151, 5.73], [7.263, 8.067, 12.46], [1.507, 3.139, 6.115], [9.418, 0.23, 5.946], [1.317, 7.98, 9.637], [2.141, 4.634, 5.876], [0.182, 6.115, 5.938], [6.175, 2.808, 10.091], [10.441, 2.784, 5.783], [6.279, 2.517, 5.92], [1.749, 6.162, 6.269], [7.219, 9.412, 6.798], [8.988, 1.961, 7.869], [3.242, 6.365, 11.833], [5.206, 0.44, 10.172], [2.459, 2.173, 5.219], [8.832, 9.543, 6.899], [0.981, 6.171, 12.861], [4.538, 8.494, 10.884], [8.08, 0.782, 18.203], [8.798, 6.019, 12.902], [9.32, 8.074, 6.503], [2.61, 7.685, 8.588], [4.846, 8.746, 6.26], [6.202, 2.205, 7.519], [6.778, 5.261, 6.72], [10.198, 1.274, 16.143], [9.443, 6.507, 6.874], [0.159, 0.995, 9.86], [6.655, 0.993, 12.257], [1.699, 2.822, 7.71], [9.465, 6.393, 8.506], [7.808, 2.2, 5.468], [10.171, 5.517, 13.641], [5.934, 6.255, 10.614], [3.26, 8.761, 6.036], [0.835, 5.618, 10.371], [5.09, 1.649, 5.203], [9.194, 1.832, 6.245], [2.668, 1.887, 9.849], [4.129, 10.075, 11.004], [9.324, 9.931, 8.398], [9.525, 7.584, 10.896], [3.969, 6.852, 8.902], [2.619, 8.9, 7.514], [6.53, 4.688, 8.22], [2.54, 10.052, 10.557], [3.72, 4.824, 15.199], [3.077, 2.262, 8.346], [6.088, 8.315, 7.166], [6.265, 6.781, 6.675], [10.515, 6.903, 9.762], [1.319, 1.232, 12.131], [3.602, 1.123, 5.688], [2.15, 3.951, 11.881], [8.343, 5.433, 6.376], [1.749, 6.509, 7.876], [0.539, 1.437, 17.536], [9.665, 8.44, 13.491], [5.746, 3.326, 8.597], [9.242, 0.887, 9.07], [5.199, 7.392, 9.833], [5.972, 8.356, 8.798], [3.092, 10.142, 5.186], [4.138, 3.494, 8.446], [6.933, 10.061, 15.386], [0.406, 7.997, 21.444], [0.455, 9.748, 23.399], [1.527, 9.838, 19.741], [1.821, 9.746, 21.924], [8.896, 7.813, 16.621], [6.663, 8.24, 17.702], [7.07, 2.739, 21.943], [0.452, 8.031, 19.255], [5.658, 0.994, 21.454], [5.506, 8.233, 19.355], [3.8, 4.082, 16.665], [9.661, 4.49, 23.035], [8.932, 2.269, 16.117], [8.514, 9.744, 23.464], [0.363, 4.422, 19.363], [1.564, 2.633, 19.773], [8.181, 4.489, 21.656], [7.543, 4.86, 17.322], [7.07, 6.24, 21.942], [3.256, 9.744, 23.458], [8.515, 6.244, 23.464], [1.82, 2.745, 21.921], [6.801, 9.756, 19.904], [7.995, 6.575, 18.06], [9.505, 9.219, 18.809], [2.562, 3.703, 14.662], [7.073, 9.741, 21.938], [1.71, 6.192, 19.676], [4.022, 7.309, 18.328], [5.7, 2.74, 23.415], [5.654, 4.489, 21.456], [1.82, 6.246, 21.924], [2.936, 7.996, 21.64], [1.212, 7.681, 17.361], [8.184, 7.991, 21.651], [9.66, 7.992, 23.034], [5.973, 1.072, 19.278], [6.817, 6.572, 19.714], [5.655, 7.985, 21.456], [8.514, 2.739, 23.468], [9.662, 0.993, 23.033], [5.7, 6.238, 23.415], [10.538, 8.118, 15.37], [0.404, 4.495, 21.443], [2.578, 6.222, 17.604], [1.768, 8.76, 14.705], [10.227, 3.906, 13.468], [0.457, 2.745, 23.4], [1.349, 2.856, 13.276], [7.02, 2.711, 19.805], [4.403, 4.493, 23.036], [5.699, 9.742, 23.405], [2.084, 2.849, 16.578], [1.336, 4.451, 17.587], [2.938, 0.994, 21.638], [9.714, 6.23, 19.057], [4.403, 7.992, 23.036], [3.031, 6.236, 15.605], [9.461, 3.116, 19.0], [2.875, 0.939, 19.124], [2.934, 4.498, 21.64], [0.456, 6.244, 23.401], [7.999, 9.624, 16.994], [0.409, 0.999, 21.442], [4.404, 0.992, 23.035], [4.384, 10.055, 19.047], [4.281, 2.148, 19.599], [8.187, 0.992, 21.648], [7.839, 2.933, 17.749], [3.257, 2.745, 23.451], [3.257, 6.247, 23.456], [2.814, 8.281, 12.956], [9.962, 0.88, 19.411], [4.954, 4.844, 14.21], [6.048, 2.085, 17.454], [3.843, 9.143, 16.223], [0.87, 1.841, 15.112], [5.328, 1.863, 15.294], [6.091, 9.636, 13.463], [9.813, 10.204, 15.9], [4.067, 10.256, 12.602], [9.088, 0.698, 13.055], [4.744, 7.937, 13.753], [4.786, 4.471, 19.224], [10.339, 6.128, 15.105], [5.544, 6.282, 12.699], [3.122, 1.345, 17.191]]}, "notes_on_the_results": {"known_limit": "Where our DFT code holds a lanthanide's 4f shell in the core, it uses pslibrary's PAW files with an added f projector. That projector was set by agreement with VASP, so a repeat in VASP isn't wholly independent. "}, "run_times": ["melt and quench of 2 cells with the learned potential PET-MAD, 64 runs (160 atoms): 2,707 to 10,926 s each on 4 vCPUs (AMD EPYC, Intel Xeon).", "r²SCAN relaxation in our DFT code, 126 runs (160 atoms): 123 to 1,698 s each on 16 vCPUs (AMD EPYC, Intel Xeon).", "HSE06 single point in our DFT code, 4 runs (160 atoms): 469 to 783 s each on 16 vCPUs (AMD EPYC, Intel Xeon)."]}